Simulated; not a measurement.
{"formula": "WSb2O6", "space_group": "P-1", "property": "point defect", "of": {"defect": "Sb vacancy", "site": ["Sb", "2i", 0.425, 0.374, 0.3319]}, "method": {"name": "HSE06 supercell at one k-point, with the atoms held where r²SCAN left them after a search in PBEsol, and corrected for its size", "program": "VASP 6.6.1, with our DFT code for the band gap and the permittivities, and pydefect 0.10.1 for the correction"}, "notes": ["At a charge of −1 or above, the vacancy's holes can bond the anions around it in many ways. So further starting structures brought those anions together, or moved one towards the empty site. The most promising new structures, if any, were also relaxed in r²SCAN, and count where it finds them clearly lower. A still lower one isn't ruled out.", "Only the nearest neighbours are listed, so longer bonds may be left out.", "In such a compound of W, HSE06's gap may be too wide as well as too narrow, and the levels' depths err with it.", "The remaining notes are on the crystal's structure and ground state.", "The gap in r²SCAN is typically 20 to 30% too narrow, by our tests."], "structure": {"cell": {"a": 7.471, "b": 7.501, "c": 10.252, "alpha": 70.81, "beta": 71.17, "gamma": 83.31}, "sites": [["W", "2i", 0.2277, 0.2714, 0.0107], ["W", "2i", 0.2681, 0.7734, -0.0002], ["Sb", "2i", 0.0683, 0.1255, 0.671], ["Sb", "2i", 0.1279, 0.5683, 0.6682], ["Sb", "2i", 0.3787, 0.9235, 0.3335], ["Sb", "2i", 0.425, 0.374, 0.3319], ["O", "2i", 0.0246, 0.7439, 0.9432], ["O", "2i", 0.0895, 0.7337, 0.1866], ["O", "2i", 0.1241, 0.8023, 0.434], ["O", "2i", 0.1942, 0.3774, 0.5635], ["O", "2i", 0.2424, 0.0895, 0.1852], ["O", "2i", 0.2504, 0.4747, 0.0599], ["O", "2i", 0.2453, 0.0253, 0.9435], ["O", "2i", 0.2659, 0.4031, 0.813], ["O", "2i", 0.3079, 0.1173, 0.4354], ["O", "2i", 0.3833, 0.69, 0.5626], ["O", "2i", 0.4011, 0.7576, 0.8147], ["O", "2i", 0.4749, 0.7541, 0.0577]], "relaxed_in": "r²SCAN", "starting_structure": "a calculated one from the Materials Cloud three-dimensional crystals database, as copied in the data set Massive Atomic Diversity"}, "values": {"host_band_gap_eV": 2.44, "stable_charges": [1, -1, -3], "transition_levels": [{"charges": "+1/-1", "above_valence_band_eV": 1.04, "below_conduction_band_eV": 1.4}, {"charges": "-1/-3", "above_valence_band_eV": 1.31, "below_conduction_band_eV": 1.13}]}, "ground_state": {"method": "r²SCAN", "program": "our DFT code", "energy_above_hull_meV_per_atom": 0, "magnetic_order": "none"}, "notes_on_the_results": {"notes": ["Charges from +1 to −3 were calculated, in a supercell of 72 atoms whose images lie 10.0 Å apart. There, at one mean-value k-point, away from Γ, VASP relaxed 41 defect structures with PBEsol, and then, with r²SCAN, the best at each charge that the defect held. A relaxation stops, often at its first step in the second functional, once it is predicted to gain under 4 meV more in the first or 8 meV in the second, and that gain is counted. One that runs out of steps may have up to 50 meV left. The size correction (after Kumagai and Oba) uses a static permittivity of 19 to 76 by axis. Of three sites it is on the one that is lowest at a charge of −3, by 0.00 and 0.02 eV in PBEsol. Its other charges were started only there, and on another site its levels may differ. Of the four sites that Sb has, only three were calculated.", "VASP then ran HSE06 on six of the defect's structures and on the perfect cell, with the atoms held. Those are the states that were stable in r²SCAN or might become so, and the hybrid hasn't tested any other charge. The valence-band top is the perfect cell's highest level, moved by r²SCAN's step from its k-point to the true top, and the gap of 2.4 eV is HSE06's by our DFT code. These values leave out spin–orbit coupling, which narrows the ground state's gap by 0.02 eV.", "As the Fermi level rises through the gap, the defect's charge goes from +1 to −1, then −3. (+1/−1) lies 1.04 eV above the valence-band top and 1.40 eV below the conduction-band bottom. It takes more than one electron at once (negative U), and there the charge 0 lies 0.35 eV higher. (−1/−3) lies 1.31 eV above the valence-band top and 1.13 eV below the conduction-band bottom. It takes more than one electron at once (negative U), and there the charge −2 lies 0.53 eV higher.", "Counting from the valence-band top, the study from r²SCAN's energies, in the same gap, has (+1/−1) at 0.97 eV; (−1/−3) at 1.22 eV.", "At a charge of −3, its 3 nearest O (at first 1.99 to 2.08 Å away) move about 0.1 Å outwards. At a charge of −1, one O atom nearby moves 1.7 Å away from the site, and then has 2 Sb at 1.89 to 2.02 Å. At a charge of +1, one O atom nearby moves 1.7 Å away from the site, and then has 2 Sb at 1.89 to 2.02 Å, while one other O atom moves 1.1 Å."], "on_the_method": {"known_error": "This sort of defect wasn't checked systematically, but donors' levels deeper than 0.1 eV were 0.3 eV from measured ones on average, and anion vacancies' 0.5 eV."}}, "run_times": {"this_property": ["Our DFT code, r²SCAN single point (36 atoms, 18 k-points): 23 s on 4 vCPUs (Intel Xeon 6975P-C).", "Our DFT code, HSE06 single point (36 atoms, 18 k-points): 93 s on 32 vCPUs (AMD EPYC).", "Our DFT code, r²SCAN single point with band energies (36 atoms, 45 k-points, bands at 4 k-points): 56 s on 4 vCPUs (Intel Xeon 6975P-C).", "Our DFT code, r²SCAN DFPT Γ-point phonons, permittivity and Born charges with their ground state (36 atoms, 40 k-points, further k-points of its own for the field's response): 6.6 min on 16 vCPUs (AMD EPYC).", "Our DFT code, r²SCAN DFPT Γ-point phonons with their ground state (36 atoms, 140 k-points): 23 min on 16 vCPUs (AMD EPYC).", "pydefect, finite-size charge corrections, 57 runs: 2 to 6 s each on 4 vCPUs, summing to 2.4 min.", "Its runs, timed or not, include those on the perfect crystal, and the semilocal search for the defect's structures."]}}